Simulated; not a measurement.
{"formula": "BaIn2Bi", "space_group": "Cmcm", "property": "relaxed structure and formation energy", "method": {"name": "r²SCAN+rVV10", "program": "dft", "known_error": "On compounds with a large volume per atom in our tests, it missed measured formation enthalpies by 0.06 eV per atom and volumes by 1.7% on average. Its competing phases and elements may have used any of our builds. Put on one zero, their energies agreed within 0.13 meV per atom in nine of ten, but about one magnetic run in fifty ended in another state."}, "notes": ["A learned potential took the relaxation's first steps, and DFT finished it. No distortion of lower symmetry was looked for, except any that an order of spins or orbitals brings, so the crystal may be unstable against one.", "The values with spin–orbit coupling rest on a further run, with no atom moved. All the others leave it out.", "The hull is built from a list of measured and predicted phases of these elements, in the same method. Most of those were relaxed by a learned potential and then loosely by DFT, which in a few left the potential's cell as it was.", "Without spin–orbit coupling, which lowers free atoms of Tl, Pb, Bi and Po, the cohesive energy is too high.", "The states at the Fermi level are averaged over about 0.1 eV.", "A label such as In1 counts that element's sites, in the structure's order.", "The formation energy is relative to bcc Ba, fcc In and rhombohedral Bi.", "Our list of phases has no other structure of this formula, so none was compared."], "caution": "Some of these results are doubtful; see the notes after them.", "structure": {"cell": {"a": 4.832, "b": 20.876, "c": 5.37}, "sites": [["Ba", "4c", 0, 0.1007, 0.25], ["In", "4c", 0, 0.3208, 0.25], ["In", "4c", 0, 0.7418, 0.25], ["Bi", "4c", 0, 0.4614, 0.25]], "relaxed_in": "r²SCAN+rVV10", "before_relaxation": {"source": "a calculated one from the Alexandria database", "space_group": "Cmcm", "cell": {"a": 4.865, "b": 21.609, "c": 5.396}, "sites": [["Ba", "4c", 0, 0.1015, 0.25], ["In", "4c", 0, 0.3226, 0.25], ["In", "4c", 0, 0.7425, 0.25], ["Bi", "4c", 0, 0.4615, 0.25]]}}, "values": {"formation_energy_eV_per_atom": -0.584, "energy_above_hull_meV_per_atom": 50, "cohesive_energy_eV_per_atom": 3.1, "band_gap_eV": 0.0, "states_at_fermi_level_per_eV_per_atom": 0.39, "unenhanced_sommerfeld_coefficient_mJ_per_K2_per_mol_of_atoms": 0.91, "density_g_per_cm3": 7.06, "volume_Å3_per_atom": 33.85, "magnetic_order": "none", "formation_energy_with_spin_orbit_eV_per_atom": -0.586, "band_gap_with_spin_orbit_eV": 0.0, "states_at_fermi_level_with_spin_orbit_per_eV_per_atom": 0.4, "dimensions_of_bonding": 3, "is_polar": false, "nearest_neighbours_Å": {"In–In": 2.92, "In–Bi": 2.94, "Ba–Bi": 3.78}, "neighbours": {"Ba": "6 Bi (2 at 3.78 and 4 at 3.84 Å) and 8 In (2 at 3.81, 4 at 3.97 and 2 at 4.24 Å)", "In1": "4 In (2 at 2.92 and 2 at 2.99 Å), 1 Bi at 2.94 Å and 4 Ba at 3.97 Å", "In2": "8 In (2 at 2.92, 2 at 2.99 and 4 at 3.63 Å) and 4 Ba (2 at 3.81 and 2 at 4.24 Å)", "Bi": "1 In at 2.94 Å, 2 Bi at 3.13 Å and 6 Ba (2 at 3.78 and 4 at 3.84 Å)"}, "lowest_mixture_of_other_formulas": [{"formula": "BaIn4", "space_group": "I4/mmm", "share_of_atoms": 0.417, "formation_energy_eV_per_atom": -0.516, "structure_is_from": "the Materials Project"}, {"formula": "BaIn2Bi2", "space_group": "P2_1/m", "share_of_atoms": 0.312, "formation_energy_eV_per_atom": -0.538, "structure_is_by_analogy": true}, {"formula": "Ba5In2Bi6", "space_group": "Pbam", "share_of_atoms": 0.271, "formation_energy_eV_per_atom": -0.927, "structure_is_by_analogy": true}], "energy_above_that_mixture_meV_per_atom": 50}, "notes_on_the_results": {"notes": ["In a separate calculation of its elastic constants at 0 K, a strain lowered the structure's energy, so it came out mechanically unstable. These values are for it undistorted.", "The relaxed crystal is itself among the listed phases, one from Alexandria.", "No moments survive from a start with parallel spins."]}, "run_times": {"relaxation_and_ground_state": ["The learned potential PET-MAD, first guess at the structure, which DFT may not use (8 atoms): 14 s on 4 vCPUs (AMD EPYC).", "r²SCAN+rVV10 single point, 4 runs (8 atoms): from 7 s (189 k-points, light settings) to 26 s (384 k-points) on 4 vCPUs, summing to 65 s.", "r²SCAN+rVV10 relaxation (8 atoms, 189 k-points, 4 steps): 9 s on 16 vCPUs (Intel Xeon).", "r²SCAN+rVV10 relaxation (8 atoms, 384 k-points, 6 steps): 72 s on 4 vCPUs (Intel Xeon Platinum 8488C).", "r²SCAN+rVV10 single point with band energies (8 atoms, 160 k-points, bands at 190 k-points): 65 s on 4 vCPUs (Intel Xeon Platinum 8259CL).", "r²SCAN+rVV10 single point with density of states (8 atoms, 72 k-points, 576-point k-mesh for the density of states): 50 s on 4 vCPUs (Intel Xeon Platinum 8488C).", "r²SCAN+rVV10+SOC single point with density of states (8 atoms, 72 k-points, 576-point k-mesh for the density of states): 3 s on one H100 GPU.", "Together these used 20 vCPU-minutes and 3 s of an H100."]}}